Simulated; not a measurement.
{"formula": "Pd4Ga3", "space_group": "R-3", "property": "orbital make-up of the electronic states", "method": {"name": "r²SCAN, with Löwdin's projections of the states", "program": "our DFT code", "known_error": "In our tests on 61 crystals, our DFT code and VASP agreed within 0.05 eV on a centre and 1 point on a share nine times in ten, but another choice of orbitals often changes a share by 10 to 60% of itself, and typically moves a centre by 0.1 eV, or by 0.3 for an early metal's d and 0.7 for a metal's p."}, "notes": ["Our DFT code projects the states on free atoms' orbitals, made orthogonal by Löwdin's method, and our own script averages over energy, so counts and shares are approximate.", "A shell's centre is the mean energy of the middle 80% of its filled states, over all its element's atoms, and its marks are the means around their 10% and 90% points. Its count includes its share of the bonds, so a formally empty shell has one too.", "Energies are from the Fermi level, and states are counted down to −12 eV, or −17 for Ga 4s and Ga 4p. A shell may have gaps between its marks, so its centre is a mean and needn't be a level. Weight in a distant band can pull a mark far out, and the centre too.", "Densities of states are of both spins, and are converged to about 5%, except beside narrow peaks and in dips. Those at the Fermi level are averaged over about 0.1 eV, so beside a steep edge they take in its tail.", "The rest of the states lies in shells that aren't named, such as most elements' outer s, or in no orbital, as between the atoms. Most metals' empty p shells aren't projected on, so their neighbours' counts and shares take in part of that weight."], "structure": {"cell": {"a": 11.602, "c": 5.359}, "sites": [["Pd", "3a", 0, 0, 0], ["Pd", "3b", 0, 0, 0.5], ["Pd", "18f", 0.0223, 0.2329, 0.3124], ["Ga", "18f", 0.0226, 0.2165, 0.8038]], "relaxed_in": "r²SCAN", "starting_structure": "a calculated one from the Alexandria database"}, "values": {"filled_shells": {"Pd 4d": {"electrons_per_atom": 9.3, "centre_eV": -3.44, "lower_mark_eV": -5.4, "upper_mark_eV": -1.7}, "Ga 4s": {"electrons_per_atom": 1.1, "centre_eV": -6.89, "lower_mark_eV": -9.4, "upper_mark_eV": -1.5}, "Ga 4p": {"electrons_per_atom": 2.0, "centre_eV": -4.01, "lower_mark_eV": -7.8, "upper_mark_eV": -0.8}}, "states_at_the_fermi_level_per_eV_per_atom": 0.31, "mean_states_per_eV_per_atom_in_ranges_from_the_fermi_level": {"−1.5 to 0 eV": 0.41, "−0.3 to 0 eV": 0.31, "0 to 0.3 eV": 0.29, "0 to 1.5 eV": 0.29}, "shares_at_the_fermi_level_percent": {"Pd 4d": 44, "Ga 4p": 37, "Ga 4s": 11, "the rest": 8}, "states_at_the_fermi_level_per_eV_per_atom_of_its_element": {"Pd 4d": 0.24, "Ga 4s": 0.083, "Ga 4p": 0.27}}, "ground_state": {"method": "r²SCAN", "program": "our DFT code", "energy_above_hull_meV_per_atom": 42, "magnetic_order": "none"}, "notes_on_the_results": {"notes": ["Within 1.5 eV of the Fermi level the density of states, per eV and atom and averaged over about 0.1 eV, is highest (0.63) at the lower end of that range. Within 1.5 eV of the Fermi level it is lowest (0.22) at +1.40 eV."]}, "run_times": {"this_property": ["Our DFT code, r²SCAN single point with density of states (14 atoms, 8×8×8 k-mesh, 14×14×14 k-mesh for the density of states): 62 s on 16 vCPUs (AMD EPYC)."]}}